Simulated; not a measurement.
{"formula": "Ba3Er2Cu2PtO10", "space_group": "C2/m", "property": "relaxed structure and formation energy", "method": {"name": "r²SCAN", "program": "our DFT code", "known_error": "On compounds of trivalent lanthanides with 4f in the core in our tests, it missed measured volumes by 1.5% and five formation enthalpies by 0.1 eV per atom on average. Its competing phases and elements may have used one too. Put on one zero, their energies agreed within 0.13 meV per atom in nine of ten, but about one magnetic run in fifty ended in another state."}, "notes": ["A learned potential took the relaxation's first steps, and DFT finished it. No distortion of lower symmetry was looked for, except any that an order of spins or orbitals brings, so the crystal may be unstable against one.", "The values with spin–orbit coupling rest on a further run, with no atom moved and the spins started along c. All the others leave it out.", "The hull is built from a list of measured and predicted phases of these elements, in the same method. Most of those were relaxed by a learned potential and then loosely by DFT, which in a few left the potential's cell as it was.", "A label such as Ba1 counts that element's sites, in the structure's order.", "Our list of phases has no other structure of this formula, so none was compared.", "Er is calculated as trivalent, with its 4f electrons held in the core, so their moment and levels are left out. Its PAW file is pslibrary's, regenerated with an added f projector that was set by agreement with VASP.", "Holding 4f in the core leaves false steps in formation energy from one lanthanide to the next. In our tests against measurement, and relative to La₂O₃, the sesquioxides in plain r²SCAN are bound too weakly by 0.4 eV for each Pr, 0.25 for Nd and 0.1 for Sm, and too strongly by up to 0.1 for Tb to Er and 0.2 for Tm. Gd's and Lu's, with 4f in the valence, are 0.15 and 0.2 too weak on that scale. The steps are smaller in alloys. The energy above the hull mostly cancels these steps. r²SCAN binds monovalent Cu in oxides too weakly against divalent Cu and the metal, by about 0.1 eV for each Cu atom in our test against measurement. So it makes Cu₂O unstable against CuO and Cu, though the real one is stable. A frozen 4f shell overstates the lanthanides' contraction. In our r²SCAN tests against measured cells, insulators' volumes were typically 2% too large with Pr or Nd and 1 to 2% too small with Dy to Tm, against 0.5% too large with Y, La or Lu.", "Its values with spin–orbit coupling are our DFT code's without it, plus the changes that VASP finds in r²SCAN, since our DFT code can't add it with our PAW files that hold 4f electrons in the core.", "r²SCAN can choose the wrong magnetic order, or give one to a crystal that really has none."], "caution": "Some of these results are doubtful; see the notes after them.", "structure": {"cell": {"a": 12.417, "b": 5.8, "c": 7.363, "beta": 105.68}, "sites": [["Ba", "2a", 0, 0, 0], ["Ba", "4i", 0.1528, 0, 0.5397], ["Er", "4i", 0.3107, 0, 0.1255], ["Cu", "4i", 0.4104, 0, 0.8004], ["Pt", "2d", 0, 0.5, 0.5], ["O", "4i", 0.3326, 0, 0.4491], ["O", "8j", 0.0183, 0.281, 0.7206], ["O", "8j", 0.184, 0.2714, 0.1262]], "relaxed_in": "r²SCAN", "before_relaxation": {"source": "a calculated one from the Materials Project", "space_group": "C2/m", "cell": {"a": 12.539, "b": 5.858, "c": 7.499, "beta": 105.76}, "sites": [["Ba", "2a", 0, 0, 0], ["Ba", "4i", 0.154, 0, 0.5451], ["Er", "4i", 0.3108, 0, 0.1256], ["Cu", "4i", 0.4111, 0, 0.8027], ["Pt", "2d", 0, 0.5, 0.5], ["O", "4i", 0.3316, 0, 0.4445], ["O", "8j", 0.018, 0.2804, 0.7196], ["O", "8j", 0.184, 0.2717, 0.1229]]}}, "values": {"formation_energy_eV_per_atom": -2.438, "energy_above_hull_meV_per_atom": 0, "band_gap_eV": 1.48, "gap_is_direct": false, "least_direct_gap_eV": 1.58, "density_g_per_cm3": 7.99, "volume_Å3_per_atom": 14.18, "magnetic_order_without_4f_moments": "antiferromagnetic", "kind_of_order_is_decided_in_this_method": true, "net_moment_without_4f_moments_μB_per_formula_unit": 0.0, "formation_energy_with_spin_orbit_eV_per_atom": -2.434, "band_gap_with_spin_orbit_eV": 1.46, "dimensions_of_bonding": 3, "is_polar": false, "nearest_neighbours_Å": {"Cu–O": 1.94, "Pt–O": 2.01, "Er–O": 2.23, "Ba–O": 2.5}, "neighbours": {"Ba1": "8 O (4 at 2.68 and 4 at 2.72 Å) [BaO₈ cube]", "Ba2": "9 O (1 at 2.50 and 8 at 2.90 to 3.04 Å) [2 more O at 3.54 Å]", "Er": "7 O at 2.23 to 2.47 Å", "Cu": "5 O (2 at 1.94, 2 at 2.04 and 1 at 2.50 Å) [distorted CuO₅ square pyramid]", "Pt": "6 O (2 at 2.01 and 4 at 2.03 Å) [PtO₆ octahedron, angles 78 to 102°]", "O1": "1 Pt at 2.01 Å, 1 Er at 2.32 Å, 3 Ba (1 at 2.50 and 2 at 2.91 Å) and 1 Cu at 2.50 Å", "O2": "1 Pt at 2.03 Å, 1 Cu at 2.04 Å (Pt–O–Cu 84°), 1 Er at 2.47 Å and 3 Ba (1 at 2.68, 1 at 2.90 and 1 at 2.94 Å)", "O3": "1 Cu at 1.94 Å, 2 Er at 2.23 and 2.29 Å and 2 Ba at 2.72 and 3.04 Å"}, "shortest_distances_of_other_pairs_Å": {"Cu–Pt": 2.73, "Er–Cu": 2.98, "Er–Pt": 3.1, "Cu–Cu": 3.17, "Ba–Cu": 3.26, "Ba–Pt": 3.43, "Er–Er": 3.55, "Ba–Ba": 3.68, "Ba–Er": 3.72}, "lowest_mixture_of_other_formulas": [{"formula": "Ba2Er2CuPtO8", "space_group": "Pnma", "share_of_atoms": 0.389, "formation_energy_eV_per_atom": -2.595, "structure_is_from": "the Materials Project"}, {"formula": "Ba3CuPtO6", "space_group": "C2/c", "share_of_atoms": 0.306, "formation_energy_eV_per_atom": -2.026, "structure_is_by_analogy": true}, {"formula": "BaEr2CuO5", "space_group": "Pnma", "share_of_atoms": 0.25, "formation_energy_eV_per_atom": -3.049, "structure_is_from": "the Materials Project"}, {"formula": "CuO", "space_group": "C2/c", "share_of_atoms": 0.056, "formation_energy_eV_per_atom": -0.771, "structure_is_from": "the Materials Project"}], "energy_above_that_mixture_meV_per_atom": -5}, "notes_on_the_results": {"notes": ["Through its 8 O, Ba1 shares edges with 4 Ba, 6 Er and 4 Cu, and corners with 4 Ba and 4 Pt. Through its 9 O, Ba2 shares faces with 1 Ba, 2 Er, 1 Cu and 2 Pt, edges with 4 Ba, 1 Er and 2 Cu, and corners with 4 Ba, 3 Er, 2 Cu and 1 Pt. Through its 7 O, Er shares faces with 2 Ba and 1 Pt, edges with 4 Ba, 2 Er and 2 Cu, and corners with 3 Ba and 3 Cu. Through its 5 O, Cu shares faces with 1 Ba and 1 Pt, edges with 4 Ba and 2 Er, and corners with 2 Ba and 3 Er. Through its 6 O, Pt shares faces with 4 Ba, 2 Er and 2 Cu, and corners with 6 Ba.", "The formation energy is relative to bcc Ba, hcp Er (taken without spin, though weak 5d moments would lower that metal by about 20 meV per atom in r²SCAN with 4f frozen), fcc Cu, fcc Pt and O₂ molecules.", "The relaxed crystal is itself among the listed phases, one from the Materials Project, and the Materials Project or the COD lists a sample in its space group.", "The band gap is indirect, from Γ to a point near k = (0.95, 0.35, −0.06). The least direct gap lies at Γ. Here k is in the reciprocal axes of the conventional cell.", "In VASP's r²SCAN, the gap with spin–orbit coupling is 1.45 eV, against 1.47 eV without it.", "Without a U, the gap in r²SCAN of a compound with moments on an open d shell can be several times too narrow."]}, "run_times": {"relaxation_and_ground_state": ["The learned potential PET-OMat, first guess at the structure, which DFT may not use (18 atoms): 10 s on 4 vCPUs (AMD EPYC).", "Our DFT code, r²SCAN single point, 7 runs (18 atoms): from 13 s (36 k-points, light settings) to 29 s (36 k-points, spin-polarised, light settings) on 4 vCPUs (AMD EPYC), summing to 2.6 min.", "Our DFT code, r²SCAN single point, 12 runs (spin-polarised): from 13 s (36 atoms, 18 k-points, light settings) to 36 s (18 atoms, 180 k-points) on 16 vCPUs (AMD EPYC), summing to 3.8 min.", "Our DFT code, r²SCAN relaxation (18 atoms, 36 k-points, spin-polarised, 6 steps): 19 s on 16 vCPUs (AMD EPYC).", "Our DFT code, r²SCAN single point with band energies, 2 runs (18 atoms, 180 k-points, spin-polarised): 35 s (bands at 20 k-points) and 94 s (bands at 107 k-points) on 16 vCPUs (AMD EPYC)."]}}